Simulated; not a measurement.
{"film": "amorphous InGaZnO₄ (cooled at 3 K/ps)", "defect": "an oxygen vacancy", "method": "Plane-wave PAW DFT in VASP 6.6.1, with the potentials In_d, Ga_d_GW, Zn, O and H, at 450 eV, in a periodic amorphous cell of about 72 metal atoms, made self-consistent at the one k-point (¼, ¼, ¼). Each run begins with a rough one in PBEsol, which in a charged cell gives a BRMIX warning, as it starts from neutral atoms. Every run is a single point at a structure that r²SCAN relaxed in our DFT code, in a cell that a learned potential had quenched. A defect's structure is a minimum from a search about one site. It needn't be the lowest there, nor its charge the stable one. The cell has one defect for about 100 O, and a uniform background cancels any charge. Its O are matched to the perfect film's by the least movement, which also names any vacant site, and a distance from the defect is from the nearest of that site and its H. r²SCAN and LAK are meta-GGAs, and HSE06 is a screened hybrid. A shift is a core electron's binding energy, as XPS sees it, less its element's mean in the perfect cell. An initial-state shift has no hole, and is that of the depth of r²SCAN's 1s level, for the metals too. A shift with the hole comes from the cost in total energy of taking an electron from one atom's O 1s, In 3d, Ga 2p or Zn 2p shell and out of the cell, while the valence electrons relax, without spin, and the atoms and the other core electrons are held. That cost less the 1s level's depth is set against its mean over eight O, or two atoms of that metal, drawn at random from the perfect cell, and the difference is added to the initial-state shift. A defect's cell is aligned with the perfect one on the levels of the half of the atoms that lie furthest from the defect. The atoms described are any hydroxyl's O, the nearest metal to any H on metal and, where electrons are trapped, the nearby metal or pair of metals whose spheres gain most s electrons in r²SCAN. Beside an H, those must also match the metals that hold the electrons in our DFT code. If that leaves no O or no metal, the most changed one is added, which is that within 4 Å whose 1s level the defect moves most, up or down. In, Ga and Zn count as bonded to O within 2.65, 2.35 and 2.5 Å, and to H within 2.45, 2.2 and 2.25, and H to O within 1.3.", "film's_making": "The film is modelled by 8 cubic, periodic and stoichiometric cells of 168 atoms, with no surface and no hydrogen of their own. A learned potential cooled each from a melt, at 3 K/ps from 1,900 to 700 K, at no pressure. r²SCAN relaxed the cells to zero pressure, though a cube keeps a shear stress of about 1 GPa, and aged them: it put a vacancy (neutral, and +2) or a proton at each O, or a hydride beside each metal atom, relaxed, undid that and relaxed again, and kept any form that was over 0.04 eV lower with no O–O or metal–metal bond. A wider search can still find lower ones. A sputtered or ALD film isn't made so, and its structure may differ.", "known_errors": "An initial-state shift can have the wrong sign beside a defect: in our first 450 or so defects, r²SCAN's hole added 0.4 to 1.0 eV at a hydroxyl, and took 0.3 to 1.0 eV from a metal with trapped electrons, 0.2 ± 0.1 from a hydride's metal and 0.1 ± 0.2 from an O beside a vacancy. Beside a charged defect that was alone, with no free carriers, the shifts would be roughly 0.2 eV higher for each positive charge and lower for each negative one, which can be 100% of them, and that isn't added. The few drawn atoms leave the zero of the shifts with a hole unsure by about 0.04 eV, or 8% of a shift of 0.5 eV. In five defects' cells, a cutoff of 600 eV or four k-points moved r²SCAN's shifts by at most 0.01 eV, or 2% of their mean size. Between gases, such shifts were within about 5% of those of PySCF with all electrons, though each metal had only two or three gases. No larger cell was tried, and no second code has repeated a film.", "lab_check": "Against hydroxyls' measured O 1s shifts in eight crystalline hydroxides and oxyhydroxides, r²SCAN's were 14% (0.16 eV) off on average, mostly too small, which passes our bar of 25%. LAK's and HSE06's were 12% off. In amorphous InGaZnO₄, ZnGa₂O₄ and ZnAl₂O₄, seven separations of O 1s from a metal's line, less the same in that metal's own oxide, were 92% (0.23 eV) off in r²SCAN, which misses that bar, though the sources themselves scatter by 0.1 to 0.3 eV. The shifts of metal–metal bonds in GaSe and InSe had the right sign and were 33% too small, but are too few for a test. No shift at a vacancy or a hydride was checked.", "series": "XPS shifts: oxygen vacancies in amorphous InGaZnO₄ (cooled at 3 K/ps)", "cell": {"name": "cell 7, site 105, from a later search", "atoms_with_no_defect": "In24 Ga24 Zn24 O96", "side_Å": 12.9, "film's_density_g/cm³": 5.88}, "charge": "+2", "metals_about_the_vacant_site_in_the_perfect_film": "GaZn2", "atoms_within_4_Å_of_the_defect_or_described_below,_by_their_numbers_in_this_cell,_xyz_in_Å": "the vacant site: 0.00 0.00 0.00; Zn 55: 0.71 0.73 1.93; O 105: -0.12 -0.92 2.35; Ga 41: -2.51 0.27 -1.02; O 137: 1.95 1.76 0.90; Zn 69: -0.44 -2.50 1.21; O 81: 0.73 -2.70 -0.33; O 129: -1.64 1.62 -1.77; Zn 59: 2.43 -1.76 -0.40; O 77: -2.25 -1.29 -1.79; O 116: 3.08 -0.74 1.13; O 156: 2.58 -0.87 -2.09; O 91: -3.40 0.54 0.48; Ga 32: -1.41 3.12 -0.72; O 155: -2.40 -2.51 1.04; Zn 60: -3.11 -0.88 1.81; O 78: -1.78 3.11 1.05; O 151: 0.27 3.65 -1.01; O 104: 0.19 2.05 3.30; Ga 45: 3.50 0.98 1.55", "about_this_form": ["A wider search in r²SCAN has since found a lower form at this site and charge.", "The film doesn't go back once this defect is undone, so its changes include a lasting rearrangement."], "atoms": [{"line": "O 1s of atom 91", "is": "the most changed O within 4 Å", "neighbours_(and_how_many_O_each_metal_has)": "Ga at 1.77 Å (3 O), Zn at 1.96 Å (4 O), In at 2.19 Å (5 O)", "from_the_defect_Å": 3.48, "in_the_perfect_film": "Ga at 1.84 Å (4 O), Zn at 1.95 Å (4 O), In at 2.12 Å (5 O)", "moved_from_there_Å": 0.55, "initial-state_shift_in_r²SCAN_eV": 0.65, "of_which_the_change_from_the_perfect_film_eV": 1.1, "shift_with_the_hole_eV": {"r²SCAN": 0.61, "LAK": 0.62, "HSE06": 0.65}}, {"line": "Ga 2p of atom 41", "is": "the most changed metal within 4 Å", "neighbours": "O at 1.75, 1.77 and 1.78 Å; nearest metal Ga at 3.07 Å", "from_the_defect_Å": 2.72, "in_the_perfect_film": "O at 1.81, 1.82, 1.84 and 1.84 Å; nearest metal Ga at 2.97 Å", "moved_from_there_Å": 0.91, "initial-state_shift_in_r²SCAN_eV": 1.06, "of_which_the_change_from_the_perfect_film_eV": 1.57, "shift_with_the_hole_eV": {"r²SCAN": 1.05, "LAK": 1.04, "HSE06": 1.16}}], "other_atoms_within_4_Å": {"columns": "the atom (and its neighbours), its distance from the defect in Å, its initial-state shift in r²SCAN, and the change in that from the perfect film, in eV", "rows": ["Zn 55 (3 O, was 4 O) 2.19 0.76 0.47", "O 105 (GaZn2, was GaZn3) 2.53 0.20 0.18", "O 137 (GaZn2) 2.78 -0.13 0.34", "Zn 69 (4 O) 2.81 -0.26 -0.22", "O 81 (InGaZn2) 2.81 -0.07 -0.34", "O 129 (Ga2Zn) 2.90 0.85 0.74", "Zn 59 (4 O) 3.03 -0.10 0.21", "O 77 (In2Ga) 3.15 0.57 0.66", "O 116 (Ga2Zn) 3.37 -0.16 -0.29", "O 156 (Ga2Zn) 3.43 0.33 0.10", "Ga 32 (4 O) 3.50 0.09 0.12", "O 155 (InZn3) 3.63 0.18 -0.04", "Zn 60 (4 O) 3.70 0.28 0.28", "O 78 (In2Ga) 3.73 0.11 0.07", "O 151 (In2Ga) 3.80 -0.22 -0.04", "O 104 (In3Zn) 3.88 0.16 -0.13", "Ga 45 (4 O) 3.95 -0.30 0.02"]}, "initial-state_shifts_in_r²SCAN_of_the_cell's_95_O": {"mean_change_from_the_perfect_film_of_the_12_within_4_Å_eV": 0.2, "greatest_eV": {"here": 0.87, "at_the_same_sites_in_the_perfect_film": 0.86}, "number_over_+0.8_eV": {"here": 2, "at_the_same_sites_in_the_perfect_film": 2}}, "rough_addition_to_the_shifts_beside_the_defect_if_it_were_alone,_with_no_background_or_free_carriers,_as_a_point_charge_in_the_film's_calculated_static_permittivity_eV": 0.4, "mean_seconds_for_one_hole_on_16_vCPUs,_with_the_last_two_starting_from_r²SCAN's_orbitals": {"the start in PBEsol": 206, "r²SCAN": 397, "LAK": 468, "HSE06": 2198}, "run_times": ["r²SCAN ground state, with core levels and field gradients, in VASP, 2 runs (167 to 168 atoms): 972 to 1,044 s each on 16 vCPUs (AMD EPYC, Intel Xeon).", "single points with a core hole in r²SCAN, then LAK, then HSE06, in VASP, 2 runs (167 atoms): 3,226 to 3,316 s each on 16 vCPUs (Intel Xeon).", "LAK ground state, with core levels and field gradients, in VASP (167 atoms): 803 s on 16 vCPUs (AMD EPYC).", "HSE06 ground state, with core levels and field gradients, in VASP (167 atoms): 5,106 s on 16 vCPUs (AMD EPYC)."]}